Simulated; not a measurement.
{"formula": "Ca3Ni2Ge7", "space_group": "Cmmm", "property": "optical response and colour of a metal", "method": {"name": "r²SCAN", "program": "dft", "known_error": "In our tests on 21 metals, its reflectance near 633 nm missed the measured one by 4 percentage points in the median, but by 19 to 28 in copper, TiN and AuAl₂, and in an earlier test by 38 in VN."}, "notes": ["The spectrum is that of independent particles, without local fields or spin–orbit coupling. The free electrons' damping isn't calculated, but taken as 0.1 eV. The transitions between bands are smeared by 0.1 eV, and their lifetimes, which would smooth peaks and dips, are left out.", "A reflectance is a flat surface's at normal incidence, and the colour is that of its mirror reflection in daylight. They and ε are means over polarisations. The film is free-standing and has that mean ε, and the sunlight is AM1.5G. The sphere is far smaller than the wavelength, and a value for a range is a mean over photon energy. The dip is the lowest clear local minimum from 390 to 750 nm, and its place is only rough.", "The lowest plasmon is taken as the first energy at which ε₁ rises through zero with an ε₂ under 2, or under 5 if that zero is sharp. The strongest peak of energy loss can lie far higher. Over 8 eV ε₁ often grazes zero, so the plasmon can be many eV wide, and another zero could have counted. Its energy hasn't been tested against measurement."], "values": {"unscreened_plasma_energy_of_free_electrons_eV": 4.7, "least_unscreened_plasma_energy_over_polarisations_eV": 3.09, "polarisation_of_plasmon_and_onset": "along c", "lowest_plasmon_eV": 15.47, "interband_onset_eV": null, "reflectance_percent": {"450 nm": 48, "550 nm": 52, "633 nm": 60, "650 nm": 61}, "permittivity_at_633_nm": {"ε1": -6.1, "ε2": 16}, "dip_in_reflectance": {"wavelength_nm": 460, "reflectance_percent": 48}, "interband_ε2": {"0.5 eV": 86, "0.75 eV": 40, "1 eV": 32, "1.25 eV": 30, "1.5 eV": 25, "2 eV": 16, "3 eV": 16, "5 eV": 7.1}, "plasmonic_quality_−ε1/ε2_at_633_nm": 0.37, "colour_CIELAB": {"L*": 78, "a*": 5, "b*": 4, "C*": 7}, "sunlight_absorbed_by_an_opaque_piece_percent": 37, "daylight_through_a_10_nm_film_percent": 30, "width_of_hyperbolic_range_eV": 0.0, "absorption_of_a_small_sphere_in_water_um2_per_um3": {"400 to 700 nm": 17, "700 to 1350 nm": 4.9}, "mean_interband_ε2_from_800_to_2500_nm": 38}, "structure": {"cell": {"a": 4.143, "b": 25.467, "c": 4.282}, "sites": [["Ca", "2a", 0, 0, 0], ["Ca", "4j", 0, 0.3172, 0.5], ["Ni", "4i", 0, 0.1295, 0], ["Ge", "2c", 0.5, 0, 0.5], ["Ge", "4i", 0, 0.2208, 0], ["Ge", "4i", 0, 0.4133, 0], ["Ge", "4j", 0, 0.0871, 0.5]], "relaxed_in": "r²SCAN", "starting_structure": "a calculated one from the Alexandria database"}, "ground_state": {"method": "r²SCAN", "program": "dft", "energy_above_hull_meV_per_atom": 71, "magnetic_order": "none"}, "notes_on_the_results": {"notes": ["The free electrons' plasma energy is 4.70 eV (5.3 along a, 3.1 along b and 5.4 along c). The plasmon is given for light polarised along c, where the crystal conducts best. That polarisation's ε₁ first rises through zero at 2.63 eV, but with an ε₂ of 11 that is too damped to count as a plasmon. The lowest zero that is sharp, or has little loss, is the plasmon at 15.47 eV.", "For light polarised along c, the ε₂ of the transitions between bands is already over 1 at 0.3 eV, the lowest energy that is looked at, so no onset is given. A clear window, in which it stays under 1 just above the plasmon, is looked for only where the plasmon lies under 5 eV.", "At 633 nm, depending on the polarisation, it reflects 59% along a, 59% along b and 62% along c, a contrast of 3 points.", "The absorption of a small sphere of it in water has no strong, clear peak between 0.5 and 5 eV, but rises to 75 μm² per μm³ by 5 eV. The sphere's plasmon needs ε₁ near −3.5 and a small ε₂.", "From 2.30 eV to 3.15 eV, ε₁ is negative for one polarisation and positive for another, and that is the widest of several such stretches. But to count as hyperbolic it has to be larger in size than ε₂ in both, and no such range is 0.05 eV wide. Within that stretch it comes nearest at 2.44 eV, where ε is 2.7 + 14i along a, −2.5 + 17i along b and −2.0 + 11i along c."]}, "run_times": {"this_property": ["r²SCAN single point with independent-particle optics (12 atoms, 384 k-points, 192-point k-mesh for the optics, 175 bands, k·p interpolation between the k-points): 5.4 min on 4 vCPUs (Intel Xeon)."]}}